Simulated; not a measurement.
{"material": "Pd₂Ga on β-Ga₂O₃(001)", "family": "contacts to zinc oxide and gallium oxide", "design": {"semiconductor": "beta-Ga2O3", "face": "(001)", "contact": "Pd2Ga"}, "name": "Pd₂Ga on β-Ga₂O₃(001)", "semiconductor": "beta-Ga2O3", "semiconductor_face": "(001)", "contact": "Pd2Ga", "contact_structure": "relaxed from COD 8102983", "contact_space_group": "Pnma", "spin": "none, so any magnetic order is left out", "terminating_element": null, "segregated_element": null, "method": "Periodic cells of alternating semiconductor and contact, each with two interfaces and its own orientation of the contact, which takes the strain. The learned potential PET-MAD chose each cell's endings and arrangement. The DFT code then relaxed all but the semiconductor's middle in r²SCAN (PAW, 480 eV). A barrier joins r²SCAN's Fermi level to the bulk's HSE06 band edges through the electrostatic potential in that middle. It and the interface energy are means of the cell's two interfaces. The interface energy is against the bulk semiconductor and the strained contact, whose strain energy is the learned potential's, at the chemical potentials given, which are in the middle of any range that is left free, and against the pure element for any added atoms. That with no reservoir has each cell at the potentials that favour it least, of those that the two crystals allow. A relaxation has settled once its forces are under 0.12 eV/Å and the next step promises under 0.03 eV, or once they are under 0.35 eV/Å and two steps have gained under 0.03 eV.", "check_against_measurements": {"summary": "This method failed its comparison with measurements on such contacts. Against published electron barriers of 28 contacts on ZnO and β-Ga₂O₃, it was 0.57 eV off (root mean square), and 0.28 eV too low on average. The difference between two contacts was 0.75 eV off, which is worse than the 0.25 eV of predicting none, as it makes barriers vary with the metal far more than measured ones do. Compounds and interface energies are unchecked. That comparison came before the search was made to favour stoichiometric faces, and a rerun of most of its cases was still worse than predicting none. The calculated gaps of ZnO and β-Ga₂O₃ are only 2.50 and 4.19 eV, against a measured 3.35 (as quoted in Allen's thesis, University of Canterbury, 2008) and 4.88 (as quoted by Mock et al., Physical Review B 96, 245205, 2017), so hole barriers are probably too low. So these values are this method's, and aren't known to be a real contact's.", "properties": {}}, "notes": ["every interface is clean and at 0 K; the search lets the outer 3 to 4 Å of each crystal mix, which for a reactive metal can take up most or all of the contact, as that may be only 11 Å thick", "the search is short and can miss the lowest arrangement, and the barriers have no image lowering or band bending", "the k-mesh is shifted to leave out the zone's centre, so states at a band's very edge aren't sampled; a negative barrier means that the Fermi level lies in the band, and its size is rough", "in choosing the cells, any more or less O than a stoichiometric face has was priced at whichever end of the semiconductor's range of chemical potentials favours it least"], "caution": "Some of these results are doubtful; see the notes after them.", "electron_barrier_eV": 1.41, "hole_barrier_eV": 2.78, "hse06_band_gap_eV": 4.19, "interface_energy_J_per_m2": 1.66, "interface_energy_with_no_reservoir_J_per_m2": 1.92, "values_are": "means over the cells", "cells_without_a_result": 0, "barrier_standard_error_eV": 0.19, "barrier_standard_error_is": "from the 0.27 eV by which such a contact's cells usually scatter", "chemical_potentials_against_the_elements_eV": {"Ga": -0.98, "O": -2.83, "Pd": -0.49}, "cells": [{"contact_face": "(101)", "contact_strains_percent": [2.4, -6.3], "area_angstrom2": 74.5, "formula": "Ga92O96Pd50", "electron_barrier_eV": 1.44, "hole_barrier_eV": 2.75, "interface_energy_J_per_m2": 1.61, "rough_electron_barriers_at_the_semiconductors_upper_and_lower_faces_from_the_field_in_its_middle_eV": [1.37, 1.5], "k_mesh": [4, 4, 1], "largest_force_eV_per_angstrom": 0.086, "relaxation_settled": true, "thickest_mixed_layer_angstrom": 0.0, "contact_atoms": 78, "contact_atoms_over_3.6_angstrom_from_the_semiconductors": 57, "structure_from_the_learned_potential": {"lattice_angstrom": [[4.557, 6.128, 0.0], [-7.596, 6.128, 0.0], [-2.903, -2.606, 38.494]], "species": ["Ga", "Ga", "Pd", "Pd", "Pd", "Pd", "Pd", "Pd", "Ga", "Ga", "Ga", "Ga", "Pd", "Ga", "Pd", "Ga", "Pd", "O", "O", "O", "O", "Ga", "Ga", "Ga", "Ga", "O", "O", "O", "O", "Ga", "Ga", "Ga", "Ga", "O", "O", "O", "O", "O", "O", "O", "O", "Ga", "Ga", "Ga", "Ga", "O", "O", "O", "O", "Ga", "Ga", "Ga", "Ga", "O", "O", "O", "O", "O", "O", "O", "O", "Ga", "Ga", "Ga", "Ga", "O", "O", "O", "O", "Ga", "Ga", "Ga", "Ga", "O", "O", "O", "O", "O", "O", "O", "O", "Ga", "Ga", "Ga", "Ga", "O", "O", "O", "O", "Ga", "Ga", "Ga", "Ga", "O", "O", "O", "O", "O", "O", "O", "O", "Ga", "Ga", "Ga", "Ga", "O", "O", "O", "O", "Ga", "Ga", "Ga", "Ga", "O", "O", "O", "O", "O", "O", "O", "O", "Ga", "Ga", "Ga", "Ga", "O", "O", "O", "O", "Ga", "Ga", "Ga", "Ga", "O", "O", "O", "O", "O", "O", "O", "O", "Ga", "Ga", "Ga", "Ga", "O", "O", "O", "O", "Ga", "Ga", "Ga", "Ga", "O", "O", "O", "O", "O", "O", "O", "O", "Ga", "Ga", "Ga", "Ga", "O", "O", "O", "O", "Ga", "Ga", "Ga", "Ga", "O", "O", "O", "O", "Pd", "Ga", "Ga", "Pd", "Ga", "Pd", "Pd", "Pd", "Ga", "Pd", "Pd", "Pd", "Pd", "Ga", "Pd", "Pd", "Ga", "Pd", "Pd", "Pd", "Pd", "Ga", "Ga", "Ga", "Ga", "Pd", "Pd", "Pd", "Pd", "Pd", "Pd", "Ga", "Ga", "Pd", "Pd", "Pd", "Pd", "Ga", "Ga", "Pd", "Pd", "Pd", "Pd", "Pd", "Pd", "Ga", "Ga", "Ga", "Ga", "Pd", "Pd", "Pd", "Pd", "Pd", "Pd", "Ga", "Ga", "Pd", "Pd", "Pd", "Pd"], "cartesian_positions_angstrom": [[-5.276, 8.794, -14.833], [-2.893, 11.664, -14.71], [-0.566, 5.023, -14.382], [-0.032, 1.887, -14.355], [2.295, 5.29, -14.37], [1.615, 8.004, -14.154], [-5.129, 6.286, -14.019], [-3.069, 9.196, -13.783], [-2.608, 6.609, -13.584], [-0.386, 9.532, -13.558], [-1.395, 3.287, -12.783], [0.532, 6.328, -12.575], [1.173, 3.665, -12.558], [-6.183, 7.424, -12.183], [-3.344, 4.612, -12.066], [3.258, 4.981, -12.037], [-1.831, 10.794, -11.993], [0.07, 6.264, -10.794], [-3.047, 6.287, -10.718], [3.07, 6.245, -10.683], [-6.111, 6.408, -10.636], [0.006, 9.526, -10.194], [-1.586, 3.369, -10.19], [-2.967, 9.494, -10.164], [1.499, 3.358, -10.139], [-1.466, 8.448, -9.898], [-4.51, 8.518, -9.863], [1.486, 8.453, -9.844], [-0.062, 2.377, -9.78], [-1.51, 6.544, -9.616], [1.518, 6.568, -9.501], [-4.484, 6.608, -9.474], [-0.036, 0.485, -9.393], [-1.515, 4.697, -8.875], [-4.58, 4.706, -8.837], [1.523, 4.686, -8.829], [-3.026, 10.82, -8.805], [-0.005, 6.727, -8.151], [-3.032, 6.746, -8.1], [-6.068, 6.764, -8.094], [3.021, 6.743, -8.085], [-0.004, 4.85, -7.424], [-3.041, 4.86, -7.416], [-1.516, 10.975, -7.409], [3.039, 4.836, -7.394], [-3.044, 2.946, -7.123], [-1.516, 9.06, -7.125], [-4.556, 9.064, -7.102], [-0.002, 2.947, -7.089], [-0.001, 8.062, -6.823], [-3.033, 8.076, -6.792], [-1.526, 1.968, -6.785], [-6.078, 8.085, -6.778], [-3.036, 11.346, -6.259], [-4.557, 5.216, -6.264], [1.514, 5.214, -6.265], [-1.52, 5.206, -6.273], [0.0, 7.612, -5.043], [-1.521, 1.48, -5.026], [-3.038, 7.607, -5.026], [-6.076, 7.604, -5.02], [-3.038, 10.878, -4.484], [-4.557, 4.751, -4.484], [1.519, 4.751, -4.484], [-1.519, 4.751, -4.484], [0.0, 3.757, -4.196], [-4.557, 9.885, -4.196], [-3.038, 3.757, -4.196], [-1.519, 9.885, -4.196], [0.0, 1.848, -3.866], [-4.557, 7.976, -3.866], [1.519, 7.976, -3.866], [-1.519, 7.976, -3.866], [-3.038, 12.213, -3.178], [-4.557, 6.085, -3.178], [1.519, 6.085, -3.178], [-1.519, 6.085, -3.178], [0.0, 8.141, -2.462], [-1.519, 2.013, -2.462], [-3.038, 8.141, -2.462], [-6.076, 8.141, -2.462], [0.0, 6.251, -1.775], [3.038, 6.251, -1.775], [-3.038, 6.251, -1.775], [-6.076, 6.251, -1.775], [0.0, 4.341, -1.445], [3.038, 4.341, -1.445], [-3.038, 4.341, -1.445], [-1.519, 10.469, -1.445], [0.0, 9.476, -1.156], [-1.519, 3.348, -1.156], [-3.038, 9.476, -1.156], [1.519, 3.348, -1.156], [0.0, 0.476, -0.616], [-4.557, 6.604, -0.616], [1.519, 6.604, -0.616], [-1.519, 6.604, -0.616], [0.0, 9.008, 0.616], [-1.519, 2.88, 0.616], [-3.038, 9.008, 0.616], [1.519, 2.88, 0.616], [0.0, 0.008, 1.156], [-4.557, 6.136, 1.156], [1.519, 6.136, 1.156], [-1.519, 6.136, 1.156], [0.0, 5.143, 1.445], [3.038, 5.143, 1.445], [-3.038, 5.143, 1.445], [-6.076, 5.143, 1.445], [0.0, 3.233, 1.775], [-4.557, 9.361, 1.775], [-3.038, 3.233, 1.775], [-1.519, 9.361, 1.775], [0.0, 1.343, 2.462], [-4.557, 7.471, 2.462], [1.519, 7.471, 2.462], [-1.519, 7.471, 2.462], [0.0, 9.527, 3.178], [-1.519, 3.399, 3.178], [-3.038, 9.527, 3.178], [1.519, 3.399, 3.178], [0.0, 7.636, 3.866], [-1.519, 1.509, 3.866], [-3.038, 7.636, 3.866], [-6.076, 7.636, 3.866], [0.0, 5.727, 4.196], [3.038, 5.727, 4.196], [-3.038, 5.727, 4.196], [-6.076, 5.727, 4.196], [-4.557, 4.734, 4.484], [-1.519, 4.734, 4.484], [-3.038, 10.861, 4.484], [1.519, 4.734, 4.484], [-0.0, 1.885, 5.021], [-4.555, 8.002, 5.03], [1.52, 8.018, 5.019], [-1.52, 8.004, 5.034], [-4.55, 4.29, 6.279], [-1.52, 4.294, 6.279], [-3.04, 10.39, 6.26], [1.514, 4.265, 6.264], [-4.554, 7.509, 6.786], [1.52, 7.548, 6.781], [0.002, 1.389, 6.773], [-1.514, 7.534, 6.801], [-6.078, 6.53, 7.078], [0.009, 6.554, 7.102], [-3.031, 6.548, 7.138], [3.033, 6.543, 7.081], [-0.004, 4.653, 7.414], [3.037, 4.638, 7.394], [-3.034, 4.648, 7.449], [-1.52, 10.758, 7.413], [-4.556, 8.852, 8.097], [-1.524, 8.874, 8.105], [-3.03, 2.747, 8.091], [-0.003, 2.723, 8.089], [1.493, 4.77, 8.814], [-3.052, 10.906, 8.808], [-1.484, 4.795, 8.894], [-4.556, 4.782, 8.895], [-1.5, 2.847, 9.419], [-0.014, 9.055, 9.522], [-3.056, 8.996, 9.452], [1.531, 2.859, 9.438], [-6.046, 7.088, 9.76], [-0.032, 7.178, 9.82], [3.019, 7.056, 9.777], [-3.044, 7.102, 9.909], [1.437, 6.107, 10.124], [-1.492, 6.123, 10.286], [-3.014, 12.21, 10.147], [-4.57, 6.09, 10.292], [-1.596, 9.342, 10.687], [-2.961, 3.15, 10.644], [-4.596, 9.413, 10.67], [0.047, 2.998, 10.72], [0.228, 4.818, 12.014], [-2.5, 4.085, 12.157], [-2.003, 8.849, 12.419], [2.473, 6.927, 12.319], [0.259, 2.038, 12.413], [-4.672, 7.989, 12.523], [-2.668, 11.764, 12.526], [-4.526, 5.337, 12.665], [2.723, 4.412, 12.262], [-1.809, 6.379, 12.991], [0.368, 8.678, 13.339], [-1.391, 3.035, 14.07], [0.834, 6.103, 14.292], [-3.585, 7.208, 14.606], [-3.557, 9.783, 14.387], [-5.956, 6.698, 14.748], [-1.188, 10.319, 14.672], [1.284, 3.371, 14.466], [3.469, 6.496, 14.855], [-1.339, 7.867, 15.343], [-3.409, 4.758, 15.192], [1.445, 8.124, 15.583], [-0.904, 5.05, 15.504], [2.405, 4.815, 16.306], [0.198, 1.92, 16.348], [-2.514, 11.175, 16.692], [-4.691, 8.321, 16.651], [0.43, 6.455, 17.175], [-1.801, 3.407, 17.186], [-0.068, 9.408, 17.228], [-2.388, 6.274, 17.276], [-2.444, 8.807, 17.588], [-4.785, 5.8, 17.436], [3.059, 6.819, 17.818], [0.795, 3.793, 17.911], [3.384, 4.141, 18.731], [1.109, 1.061, 18.645], [1.344, 8.237, 19.083], [-0.945, 5.174, 19.137], [-1.042, 7.69, 19.345], [-3.346, 4.628, 19.336], [-1.604, 10.62, 19.482], [-3.886, 7.558, 19.475], [1.32, 5.844, 19.955], [-0.953, 2.743, 19.931], [3.985, 6.12, 20.158], [1.711, 3.004, 20.168], [-2.431, 8.856, 21.128], [-4.708, 5.804, 21.083], [0.229, 9.103, 21.357], [-2.038, 6.077, 21.36], [3.135, 4.342, 21.778], [0.856, 1.298, 21.804], [2.567, 7.302, 21.969], [0.332, 4.186, 21.959], [0.214, 6.661, 22.316], [-2.063, 3.69, 22.189], [-1.841, 10.862, 22.511], [-4.109, 7.723, 22.563], [-1.514, 8.084, 23.445], [-3.825, 5.05, 23.406]]}, "structure_relaxed_in_r2scan": {"lattice_angstrom": [[4.557, 6.128, 0.0], [-7.596, 6.128, 0.0], [-2.815, -2.618, 38.552]], "species": ["Ga", "Ga", "Pd", "Pd", "Pd", "Pd", "Pd", "Pd", "Ga", "Ga", "Ga", "Ga", "Pd", "Ga", "Pd", "Ga", "Pd", "O", "O", "O", "O", "Ga", "Ga", "Ga", "Ga", "O", "O", "O", "O", "Ga", "Ga", "Ga", "Ga", "O", "O", "O", "O", "O", "O", "O", "O", "Ga", "Ga", "Ga", "Ga", "O", "O", "O", "O", "Ga", "Ga", "Ga", "Ga", "O", "O", "O", "O", "O", "O", "O", "O", "Ga", "Ga", "Ga", "Ga", "O", "O", "O", "O", "Ga", "Ga", "Ga", "Ga", "O", "O", "O", "O", "O", "O", "O", "O", "Ga", "Ga", "Ga", "Ga", "O", "O", "O", "O", "Ga", "Ga", "Ga", "Ga", "O", "O", "O", "O", "O", "O", "O", "O", "Ga", "Ga", "Ga", "Ga", "O", "O", "O", "O", "Ga", "Ga", "Ga", "Ga", "O", "O", "O", "O", "O", "O", "O", "O", "Ga", "Ga", "Ga", "Ga", "O", "O", "O", "O", "Ga", "Ga", "Ga", "Ga", "O", "O", "O", "O", "O", "O", "O", "O", "Ga", "Ga", "Ga", "Ga", "O", "O", "O", "O", "Ga", "Ga", "Ga", "Ga", "O", "O", "O", "O", "O", "O", "O", "O", "Ga", "Ga", "Ga", "Ga", "O", "O", "O", "O", "Ga", "Ga", "Ga", "Ga", "O", "O", "O", "O", "Pd", "Ga", "Ga", "Pd", "Ga", "Pd", "Pd", "Pd", "Ga", "Pd", "Pd", "Pd", "Pd", "Ga", "Pd", "Pd", "Ga", "Pd", "Pd", "Pd", "Pd", "Ga", "Ga", "Ga", "Ga", "Pd", "Pd", "Pd", "Pd", "Pd", "Pd", "Ga", "Ga", "Pd", "Pd", "Pd", "Pd", "Ga", "Ga", "Pd", "Pd", "Pd", "Pd", "Pd", "Pd", "Ga", "Ga", "Ga", "Ga", "Pd", "Pd", "Pd", "Pd", "Pd", "Pd", "Ga", "Ga", "Pd", "Pd", "Pd", "Pd"], "cartesian_positions_angstrom": [[-5.27, 8.783, -14.841], [-2.929, 11.701, -14.841], [-0.6, 5.027, -14.387], [-0.029, 1.892, -14.37], [2.285, 5.31, -14.354], [1.602, 7.996, -14.143], [-5.164, 6.287, -14.014], [-3.07, 9.262, -13.804], [-2.636, 6.615, -13.633], [-0.38, 9.511, -13.546], [-1.395, 3.275, -12.786], [0.542, 6.273, -12.563], [1.159, 3.666, -12.572], [-6.262, 7.416, -12.194], [-3.327, 4.658, -12.097], [3.302, 4.922, -12.018], [-1.746, 10.762, -11.947], [0.075, 6.291, -10.783], [-3.041, 6.287, -10.685], [3.084, 6.228, -10.676], [-6.109, 6.429, -10.628], [-0.004, 9.544, -10.24], [-1.59, 3.381, -10.186], [-2.957, 9.482, -10.156], [1.504, 3.379, -10.158], [-1.463, 8.454, -9.837], [-4.511, 8.526, -9.852], [1.485, 8.468, -9.833], [-0.058, 2.388, -9.788], [-1.503, 6.558, -9.605], [1.528, 6.582, -9.508], [-4.486, 6.612, -9.478], [-0.032, 0.493, -9.396], [-1.508, 4.706, -8.859], [-4.575, 4.708, -8.82], [1.524, 4.694, -8.815], [-3.021, 10.823, -8.789], [0.004, 6.734, -8.134], [-3.035, 6.754, -8.083], [-6.073, 6.771, -8.083], [3.026, 6.754, -8.079], [0.0, 4.864, -7.428], [-3.045, 4.872, -7.426], [-1.511, 10.987, -7.417], [3.043, 4.848, -7.404], [-3.043, 2.959, -7.097], [-1.516, 9.078, -7.081], [-4.553, 9.079, -7.075], [0.001, 2.96, -7.07], [-0.0, 8.076, -6.826], [-3.032, 8.087, -6.791], [-1.524, 1.981, -6.787], [-6.075, 8.097, -6.781], [-3.035, 11.35, -6.25], [-4.557, 5.219, -6.252], [1.519, 5.215, -6.256], [-1.519, 5.205, -6.265], [0.002, 7.624, -5.036], [-1.52, 1.496, -5.02], [-3.038, 7.62, -5.017], [-6.077, 7.621, -5.014], [-3.038, 10.878, -4.484], [-4.557, 4.751, -4.484], [1.519, 4.751, -4.484], [-1.519, 4.751, -4.484], [0.0, 3.757, -4.196], [-4.557, 9.885, -4.196], [-3.038, 3.757, -4.196], [-1.519, 9.885, -4.196], [0.0, 1.848, -3.866], [-4.557, 7.976, -3.866], [1.519, 7.976, -3.866], [-1.519, 7.976, -3.866], [-3.038, 12.213, -3.178], [-4.557, 6.085, -3.178], [1.519, 6.085, -3.178], [-1.519, 6.085, -3.178], [0.0, 8.141, -2.462], [-1.519, 2.013, -2.462], [-3.038, 8.141, -2.462], [-6.076, 8.141, -2.462], [0.0, 6.251, -1.775], [3.038, 6.251, -1.775], [-3.038, 6.251, -1.775], [-6.076, 6.251, -1.775], [0.0, 4.341, -1.445], [3.038, 4.341, -1.445], [-3.038, 4.341, -1.445], [-1.519, 10.469, -1.445], [0.0, 9.476, -1.156], [-1.519, 3.348, -1.156], [-3.038, 9.476, -1.156], [1.519, 3.348, -1.156], [0.0, 0.476, -0.616], [-4.557, 6.604, -0.616], [1.519, 6.604, -0.616], [-1.519, 6.604, -0.616], [0.0, 9.008, 0.616], [-1.519, 2.88, 0.616], [-3.038, 9.008, 0.616], [1.519, 2.88, 0.616], [0.0, 0.008, 1.156], [-4.557, 6.136, 1.156], [1.519, 6.136, 1.156], [-1.519, 6.136, 1.156], [0.0, 5.143, 1.445], [3.038, 5.143, 1.445], [-3.038, 5.143, 1.445], [-6.076, 5.143, 1.445], [0.0, 3.233, 1.775], [-4.557, 9.361, 1.775], [-3.038, 3.233, 1.775], [-1.519, 9.361, 1.775], [0.0, 1.343, 2.462], [-4.557, 7.471, 2.462], [1.519, 7.471, 2.462], [-1.519, 7.471, 2.462], [0.0, 9.527, 3.178], [-1.519, 3.399, 3.178], [-3.038, 9.527, 3.178], [1.519, 3.399, 3.178], [0.0, 7.636, 3.866], [-1.519, 1.509, 3.866], [-3.038, 7.636, 3.866], [-6.076, 7.636, 3.866], [0.0, 5.727, 4.196], [3.038, 5.727, 4.196], [-3.038, 5.727, 4.196], [-6.076, 5.727, 4.196], [-4.557, 4.734, 4.484], [-1.519, 4.734, 4.484], [-3.038, 10.861, 4.484], [1.519, 4.734, 4.484], [-0.002, 1.869, 5.014], [-4.558, 7.986, 5.022], [1.519, 8.002, 5.012], [-1.521, 7.99, 5.024], [-4.556, 4.29, 6.272], [-1.526, 4.288, 6.267], [-3.047, 10.393, 6.253], [1.508, 4.263, 6.255], [-4.563, 7.496, 6.788], [1.512, 7.535, 6.782], [-0.007, 1.374, 6.774], [-1.521, 7.523, 6.802], [-6.087, 6.514, 7.056], [0.001, 6.538, 7.064], [-3.038, 6.532, 7.104], [3.024, 6.527, 7.057], [-0.014, 4.642, 7.421], [3.026, 4.625, 7.404], [-3.039, 4.636, 7.455], [-1.526, 10.746, 7.424], [-4.57, 8.843, 8.084], [-1.539, 8.867, 8.091], [-3.038, 2.739, 8.076], [-0.012, 2.713, 8.074], [1.481, 4.765, 8.808], [-3.069, 10.898, 8.804], [-1.497, 4.789, 8.867], [-4.57, 4.776, 8.882], [-1.51, 2.84, 9.414], [-0.027, 9.046, 9.531], [-3.074, 8.984, 9.453], [1.512, 2.846, 9.441], [-6.072, 7.07, 9.742], [-0.046, 7.164, 9.774], [2.999, 7.055, 9.753], [-3.057, 7.091, 9.868], [1.423, 6.104, 10.14], [-1.504, 6.121, 10.296], [-3.045, 12.211, 10.15], [-4.583, 6.095, 10.294], [-1.613, 9.316, 10.674], [-2.972, 3.151, 10.626], [-4.62, 9.378, 10.663], [0.024, 2.989, 10.701], [0.194, 4.84, 12.028], [-2.509, 4.144, 12.111], [-2.032, 8.921, 12.435], [2.415, 6.924, 12.337], [0.209, 2.048, 12.419], [-4.736, 7.998, 12.571], [-2.705, 11.789, 12.554], [-4.559, 5.346, 12.664], [2.705, 4.406, 12.236], [-1.82, 6.421, 12.981], [0.353, 8.695, 13.318], [-1.441, 3.082, 14.038], [0.834, 6.108, 14.316], [-3.567, 7.243, 14.63], [-3.6, 9.813, 14.374], [-5.922, 6.675, 14.778], [-1.209, 10.306, 14.657], [1.247, 3.347, 14.469], [3.486, 6.562, 14.876], [-1.303, 7.858, 15.346], [-3.42, 4.772, 15.185], [1.421, 8.151, 15.575], [-0.93, 5.078, 15.501], [2.436, 4.805, 16.279], [0.24, 1.914, 16.378], [-2.494, 11.128, 16.69], [-4.67, 8.337, 16.658], [0.462, 6.427, 17.179], [-1.775, 3.399, 17.173], [-0.073, 9.427, 17.236], [-2.395, 6.282, 17.275], [-2.44, 8.794, 17.657], [-4.787, 5.805, 17.516], [3.095, 6.8, 17.808], [0.832, 3.782, 17.921], [3.398, 4.156, 18.756], [1.114, 1.079, 18.667], [1.374, 8.243, 19.062], [-0.908, 5.172, 19.141], [-1.001, 7.671, 19.342], [-3.312, 4.628, 19.34], [-1.575, 10.63, 19.54], [-3.866, 7.554, 19.523], [1.358, 5.863, 19.978], [-0.938, 2.743, 19.955], [3.984, 6.133, 20.176], [1.723, 3.011, 20.186], [-2.355, 8.817, 21.163], [-4.643, 5.773, 21.134], [0.294, 9.072, 21.377], [-1.981, 6.052, 21.381], [3.209, 4.29, 21.768], [0.915, 1.262, 21.807], [2.632, 7.274, 22.043], [0.369, 4.19, 21.991], [0.265, 6.646, 22.375], [-2.015, 3.66, 22.244], [-1.775, 10.826, 22.564], [-4.042, 7.689, 22.613], [-1.48, 8.065, 23.471], [-3.759, 5.048, 23.455]]}}, {"contact_face": "(101)", "contact_strains_percent": [2.4, -6.3], "area_angstrom2": 74.5, "formula": "Ga88O96Pd44", "electron_barrier_eV": 1.38, "hole_barrier_eV": 2.81, "interface_energy_J_per_m2": 1.71, "k_mesh": [4, 4, 1], "largest_force_eV_per_angstrom": 0.082, "relaxation_settled": true, "thickest_mixed_layer_angstrom": 0.0, "contact_atoms": 68, "contact_atoms_over_3.6_angstrom_from_the_semiconductors": 48, "structure_from_the_learned_potential": {"lattice_angstrom": [[4.557, 6.128, 0.0], [-7.596, 6.128, 0.0], [1.603, 2.76, 36.478]], "species": ["Ga", "Ga", "Pd", "Pd", "Pd", "Pd", "Pd", "Pd", "Ga", "Ga", "Ga", "Pd", "Pd", "Pd", "Ga", "Pd", "Pd", "Ga", "Ga", "Pd", "O", "O", "O", "O", "Ga", "Ga", "Ga", "Ga", "O", "O", "O", "O", "Ga", "Ga", "Ga", "Ga", "O", "O", "O", "O", "O", "O", "O", "O", "Ga", "Ga", "Ga", "Ga", "O", "O", "O", "O", "Ga", "Ga", "Ga", "Ga", "O", "O", "O", "O", "O", "O", "O", "O", "Ga", "Ga", "Ga", "Ga", "O", "O", "O", "O", "Ga", "Ga", "Ga", "Ga", "O", "O", "O", "O", "O", "O", "O", "O", "Ga", "Ga", "Ga", "Ga", "O", "O", "O", "O", "Ga", "Ga", "Ga", "Ga", "O", "O", "O", "O", "O", "O", "O", "O", "Ga", "Ga", "Ga", "Ga", "O", "O", "O", "O", "Ga", "Ga", "Ga", "Ga", "O", "O", "O", "O", "O", "O", "O", "O", "Ga", "Ga", "Ga", "Ga", "O", "O", "O", "O", "Ga", "Ga", "Ga", "Ga", "O", "O", "O", "O", "O", "O", "O", "O", "Ga", "Ga", "Ga", "Ga", "O", "O", "O", "O", "Ga", "Ga", "Ga", "Ga", "O", "O", "O", "O", "O", "O", "O", "O", "Ga", "Ga", "Ga", "Ga", "O", "O", "O", "O", "Ga", "Ga", "Ga", "Ga", "O", "O", "O", "O", "Pd", "Ga", "Ga", "Pd", "Pd", "Pd", "Pd", "Ga", "Pd", "Ga", "Ga", "Ga", "Pd", "Pd", "Pd", "Pd", "Pd", "Pd", "Ga", "Ga", "Pd", "Pd", "Pd", "Pd", "Ga", "Ga", "Pd", "Pd", "Pd", "Pd", "Pd", "Pd", "Ga", "Ga", "Ga", "Ga", "Pd", "Pd", "Pd", "Pd", "Pd", "Pd", "Ga", "Ga", "Pd", "Pd", "Pd", "Pd"], "cartesian_positions_angstrom": [[1.63, 6.316, -15.094], [-0.606, 3.232, -14.996], [1.792, 3.876, -14.653], [-5.375, 6.727, -14.458], [-2.876, 10.209, -14.398], [-0.582, 0.721, -14.418], [-2.974, 2.58, -14.517], [-0.656, 5.694, -14.369], [-3.245, 5.251, -14.237], [-1.066, 8.432, -14.157], [-4.354, 8.532, -13.139], [0.623, 2.532, -12.615], [-4.815, 4.16, -12.687], [-2.573, 6.958, -12.644], [-6.714, 5.78, -12.475], [-1.889, 3.907, -12.42], [0.359, 7.579, -12.376], [-1.708, 1.392, -12.295], [0.326, 5.028, -12.13], [3.02, 4.538, -12.022], [-6.179, 6.27, -10.75], [3.001, 6.432, -10.722], [-2.993, 6.218, -10.691], [0.057, 6.196, -10.624], [-3.108, 9.521, -10.23], [0.007, 9.525, -10.304], [1.599, 3.377, -10.162], [-1.529, 3.386, -10.078], [-1.556, 8.53, -10.003], [0.044, 2.398, -9.829], [-4.549, 8.413, -9.816], [1.484, 8.511, -9.753], [-4.546, 6.515, -9.613], [0.008, 0.485, -9.456], [-1.56, 6.61, -9.496], [1.514, 6.614, -9.388], [-4.58, 4.685, -8.902], [-3.076, 10.824, -8.864], [1.548, 4.698, -8.813], [-1.497, 4.702, -8.78], [-6.083, 6.727, -8.13], [3.046, 6.766, -8.096], [-3.029, 6.733, -8.1], [-0.021, 6.764, -8.1], [-1.52, 10.968, -7.448], [3.041, 4.83, -7.401], [-3.038, 4.864, -7.408], [-0.003, 4.85, -7.389], [-1.529, 9.063, -7.16], [0.009, 2.937, -7.099], [-4.563, 9.057, -7.1], [-3.034, 2.957, -7.083], [-6.074, 8.053, -6.805], [-3.042, 8.071, -6.802], [-0.005, 8.105, -6.792], [-1.517, 1.969, -6.771], [-3.034, 11.328, -6.276], [-4.569, 5.199, -6.28], [1.522, 5.228, -6.263], [-1.517, 5.225, -6.252], [-0.003, 7.618, -5.032], [-1.519, 1.47, -5.02], [-3.037, 7.612, -5.031], [-6.077, 7.6, -5.031], [-3.038, 10.878, -4.484], [-4.557, 4.751, -4.484], [1.519, 4.751, -4.484], [-1.519, 4.751, -4.484], [0.0, 3.757, -4.196], [-4.557, 9.885, -4.196], [-3.038, 3.757, -4.196], [-1.519, 9.885, -4.196], [0.0, 1.848, -3.866], [-4.557, 7.976, -3.866], [1.519, 7.976, -3.866], [-1.519, 7.976, -3.866], [-3.038, 12.213, -3.178], [-4.557, 6.085, -3.178], [1.519, 6.085, -3.178], [-1.519, 6.085, -3.178], [0.0, 8.141, -2.462], [-1.519, 2.013, -2.462], [-3.038, 8.141, -2.462], [-6.076, 8.141, -2.462], [0.0, 6.251, -1.775], [3.038, 6.251, -1.775], [-3.038, 6.251, -1.775], [-6.076, 6.251, -1.775], [0.0, 4.341, -1.445], [3.038, 4.341, -1.445], [-3.038, 4.341, -1.445], [-1.519, 10.469, -1.445], [0.0, 9.476, -1.156], [-1.519, 3.348, -1.156], [-3.038, 9.476, -1.156], [1.519, 3.348, -1.156], [0.0, 0.476, -0.616], [-4.557, 6.604, -0.616], [1.519, 6.604, -0.616], [-1.519, 6.604, -0.616], [0.0, 9.008, 0.616], [-1.519, 2.88, 0.616], [-3.038, 9.008, 0.616], [1.519, 2.88, 0.616], [0.0, 0.008, 1.156], [-4.557, 6.136, 1.156], [1.519, 6.136, 1.156], [-1.519, 6.136, 1.156], [0.0, 5.143, 1.445], [3.038, 5.143, 1.445], [-3.038, 5.143, 1.445], [-6.076, 5.143, 1.445], [0.0, 3.233, 1.775], [-4.557, 9.361, 1.775], [-3.038, 3.233, 1.775], [-1.519, 9.361, 1.775], [0.0, 1.343, 2.462], [-4.557, 7.471, 2.462], [1.519, 7.471, 2.462], [-1.519, 7.471, 2.462], [0.0, 9.527, 3.178], [-1.519, 3.399, 3.178], [-3.038, 9.527, 3.178], [1.519, 3.399, 3.178], [0.0, 7.636, 3.866], [-1.519, 1.509, 3.866], [-3.038, 7.636, 3.866], [-6.076, 7.636, 3.866], [0.0, 5.727, 4.196], [3.038, 5.727, 4.196], [-3.038, 5.727, 4.196], [-6.076, 5.727, 4.196], [-4.557, 4.734, 4.484], [-1.519, 4.734, 4.484], [-3.038, 10.861, 4.484], [1.519, 4.734, 4.484], [-0.002, 1.874, 5.031], [-4.557, 8.014, 5.031], [1.522, 7.995, 5.032], [-1.519, 8.015, 5.02], [-4.561, 4.257, 6.263], [-1.522, 4.26, 6.252], [-3.043, 10.414, 6.276], [1.529, 4.287, 6.28], [-1.519, 7.515, 6.77], [1.526, 7.507, 6.791], [0.004, 1.413, 6.802], [-4.559, 7.558, 6.803], [-0.003, 6.528, 7.082], [-6.07, 6.555, 7.098], [-3.046, 6.547, 7.095], [3.05, 6.549, 7.159], [-3.036, 4.634, 7.389], [-0.002, 4.62, 7.409], [-1.522, 10.783, 7.402], [3.038, 4.644, 7.448], [-3.018, 2.72, 8.099], [-0.009, 2.751, 8.099], [-1.527, 8.847, 8.094], [-4.551, 8.884, 8.128], [-1.542, 4.783, 8.782], [-4.588, 4.787, 8.812], [-3.004, 10.916, 8.865], [1.539, 4.798, 8.902], [0.004, 8.998, 9.387], [-1.48, 2.875, 9.496], [-3.046, 8.999, 9.454], [1.506, 2.966, 9.611], [0.039, 7.1, 9.756], [-3.078, 7.086, 9.822], [-6.085, 7.196, 9.815], [3.074, 7.083, 10.001], [-1.506, 6.1, 10.078], [-4.633, 6.109, 10.158], [1.515, 6.084, 10.304], [-2.97, 12.221, 10.229], [-3.097, 3.292, 10.621], [-0.045, 3.261, 10.69], [-1.482, 9.182, 10.72], [-4.457, 9.336, 10.746], [-6.058, 4.945, 12.029], [-3.358, 4.465, 12.126], [-1.328, 8.1, 12.29], [1.161, 8.047, 12.378], [-1.148, 5.586, 12.426], [-0.463, 2.533, 12.646], [1.778, 5.343, 12.694], [-3.926, 9.854, 12.463], [-3.665, 6.962, 12.599], [-6.269, 7.092, 13.125], [2.585, 7.201, 14.163], [0.206, 4.247, 14.234], [-2.385, 3.807, 14.371], [-0.069, 6.925, 14.514], [-2.464, 8.783, 14.403], [-3.198, 11.553, 14.403], [-5.262, 8.897, 14.458], [-4.832, 5.626, 14.652], [-2.432, 6.273, 14.99], [-0.115, 9.315, 15.09], [1.926, 5.292, 15.688], [-0.241, 2.142, 15.504], [1.648, 7.986, 16.484], [-0.734, 4.913, 16.496], [-3.933, 9.913, 16.495], [-6.164, 6.817, 16.501], [-1.613, 10.466, 16.724], [-3.81, 7.441, 16.73], [-1.035, 7.646, 17.045], [-3.382, 4.545, 17.017], [3.811, 6.197, 17.653], [1.516, 3.087, 17.638], [1.017, 6.007, 17.91], [-1.119, 2.829, 17.829], [-0.326, 9.439, 18.649], [-2.459, 6.257, 18.563], [-2.956, 9.177, 18.838], [-5.249, 6.066, 18.823], [1.942, 7.714, 19.46], [-0.404, 4.617, 19.431], [2.372, 4.822, 19.74], [0.174, 1.796, 19.749], [-2.868, 11.572, 19.978], [-5.1, 8.478, 19.982], [-0.708, 7.351, 19.978], [-3.088, 4.274, 19.994], [-1.197, 10.121, 20.982], [-3.366, 6.967, 20.788]]}, "structure_relaxed_in_r2scan": {"lattice_angstrom": [[4.557, 6.128, 0.0], [-7.596, 6.128, 0.0], [1.535, 2.796, 36.541]], "species": ["Ga", "Ga", "Pd", "Pd", "Pd", "Pd", "Pd", "Pd", "Ga", "Ga", "Ga", "Pd", "Pd", "Pd", "Ga", "Pd", "Pd", "Ga", "Ga", "Pd", "O", "O", "O", "O", "Ga", "Ga", "Ga", "Ga", "O", "O", "O", "O", "Ga", "Ga", "Ga", "Ga", "O", "O", "O", "O", "O", "O", "O", "O", "Ga", "Ga", "Ga", "Ga", "O", "O", "O", "O", "Ga", "Ga", "Ga", "Ga", "O", "O", "O", "O", "O", "O", "O", "O", "Ga", "Ga", "Ga", "Ga", "O", "O", "O", "O", "Ga", "Ga", "Ga", "Ga", "O", "O", "O", "O", "O", "O", "O", "O", "Ga", "Ga", "Ga", "Ga", "O", "O", "O", "O", "Ga", "Ga", "Ga", "Ga", "O", "O", "O", "O", "O", "O", "O", "O", "Ga", "Ga", "Ga", "Ga", "O", "O", "O", "O", "Ga", "Ga", "Ga", "Ga", "O", "O", "O", "O", "O", "O", "O", "O", "Ga", "Ga", "Ga", "Ga", "O", "O", "O", "O", "Ga", "Ga", "Ga", "Ga", "O", "O", "O", "O", "O", "O", "O", "O", "Ga", "Ga", "Ga", "Ga", "O", "O", "O", "O", "Ga", "Ga", "Ga", "Ga", "O", "O", "O", "O", "O", "O", "O", "O", "Ga", "Ga", "Ga", "Ga", "O", "O", "O", "O", "Ga", "Ga", "Ga", "Ga", "O", "O", "O", "O", "Pd", "Ga", "Ga", "Pd", "Pd", "Pd", "Pd", "Ga", "Pd", "Ga", "Ga", "Ga", "Pd", "Pd", "Pd", "Pd", "Pd", "Pd", "Ga", "Ga", "Pd", "Pd", "Pd", "Pd", "Ga", "Ga", "Pd", "Pd", "Pd", "Pd", "Pd", "Pd", "Ga", "Ga", "Ga", "Ga", "Pd", "Pd", "Pd", "Pd", "Pd", "Pd", "Ga", "Ga", "Pd", "Pd", "Pd", "Pd"], "cartesian_positions_angstrom": [[1.658, 6.295, -15.162], [-0.594, 3.208, -15.104], [1.811, 3.846, -14.746], [-5.38, 6.721, -14.436], [-2.841, 10.231, -14.346], [-0.574, 0.72, -14.389], [-2.951, 2.561, -14.516], [-0.619, 5.656, -14.344], [-3.229, 5.265, -14.25], [-1.047, 8.41, -14.196], [-4.369, 8.567, -13.161], [0.614, 2.645, -12.623], [-4.847, 4.168, -12.738], [-2.56, 6.997, -12.654], [-6.715, 5.811, -12.466], [-1.998, 3.933, -12.349], [0.345, 7.626, -12.355], [-1.7, 1.444, -12.296], [0.228, 5.053, -12.074], [3.001, 4.586, -12.052], [-6.185, 6.265, -10.731], [2.992, 6.453, -10.727], [-2.989, 6.242, -10.679], [0.046, 6.235, -10.595], [-3.111, 9.532, -10.276], [0.027, 9.52, -10.328], [1.584, 3.361, -10.183], [-1.513, 3.37, -10.04], [-1.553, 8.55, -9.983], [0.044, 2.387, -9.762], [-4.551, 8.42, -9.815], [1.495, 8.517, -9.704], [-4.548, 6.522, -9.63], [0.005, 0.48, -9.452], [-1.564, 6.637, -9.491], [1.518, 6.62, -9.385], [-4.57, 4.688, -8.898], [-3.082, 10.824, -8.857], [1.547, 4.698, -8.816], [-1.495, 4.712, -8.762], [-6.086, 6.726, -8.115], [3.044, 6.764, -8.08], [-3.025, 6.745, -8.089], [-0.013, 6.772, -8.079], [-1.518, 10.973, -7.462], [3.042, 4.831, -7.416], [-3.038, 4.877, -7.419], [-0.003, 4.864, -7.394], [-1.527, 9.075, -7.13], [0.008, 2.951, -7.058], [-4.566, 9.063, -7.078], [-3.03, 2.973, -7.045], [-6.076, 8.058, -6.808], [-3.041, 8.082, -6.804], [-0.001, 8.118, -6.791], [-1.517, 1.976, -6.771], [-3.034, 11.32, -6.269], [-4.567, 5.197, -6.273], [1.524, 5.222, -6.256], [-1.517, 5.229, -6.241], [-0.001, 7.632, -5.022], [-1.519, 1.481, -5.012], [-3.037, 7.627, -5.024], [-6.077, 7.612, -5.023], [-3.038, 10.878, -4.484], [-4.557, 4.751, -4.484], [1.519, 4.751, -4.484], [-1.519, 4.751, -4.484], [0.0, 3.757, -4.196], [-4.557, 9.885, -4.196], [-3.038, 3.757, -4.196], [-1.519, 9.885, -4.196], [0.0, 1.848, -3.866], [-4.557, 7.976, -3.866], [1.519, 7.976, -3.866], [-1.519, 7.976, -3.866], [-3.038, 12.213, -3.178], [-4.557, 6.085, -3.178], [1.519, 6.085, -3.178], [-1.519, 6.085, -3.178], [0.0, 8.141, -2.462], [-1.519, 2.013, -2.462], [-3.038, 8.141, -2.462], [-6.076, 8.141, -2.462], [0.0, 6.251, -1.775], [3.038, 6.251, -1.775], [-3.038, 6.251, -1.775], [-6.076, 6.251, -1.775], [0.0, 4.341, -1.445], [3.038, 4.341, -1.445], [-3.038, 4.341, -1.445], [-1.519, 10.469, -1.445], [0.0, 9.476, -1.156], [-1.519, 3.348, -1.156], [-3.038, 9.476, -1.156], [1.519, 3.348, -1.156], [0.0, 0.476, -0.616], [-4.557, 6.604, -0.616], [1.519, 6.604, -0.616], [-1.519, 6.604, -0.616], [0.0, 9.008, 0.616], [-1.519, 2.88, 0.616], [-3.038, 9.008, 0.616], [1.519, 2.88, 0.616], [0.0, 0.008, 1.156], [-4.557, 6.136, 1.156], [1.519, 6.136, 1.156], [-1.519, 6.136, 1.156], [0.0, 5.143, 1.445], [3.038, 5.143, 1.445], [-3.038, 5.143, 1.445], [-6.076, 5.143, 1.445], [0.0, 3.233, 1.775], [-4.557, 9.361, 1.775], [-3.038, 3.233, 1.775], [-1.519, 9.361, 1.775], [0.0, 1.343, 2.462], [-4.557, 7.471, 2.462], [1.519, 7.471, 2.462], [-1.519, 7.471, 2.462], [0.0, 9.527, 3.178], [-1.519, 3.399, 3.178], [-3.038, 9.527, 3.178], [1.519, 3.399, 3.178], [0.0, 7.636, 3.866], [-1.519, 1.509, 3.866], [-3.038, 7.636, 3.866], [-6.076, 7.636, 3.866], [0.0, 5.727, 4.196], [3.038, 5.727, 4.196], [-3.038, 5.727, 4.196], [-6.076, 5.727, 4.196], [-4.557, 4.734, 4.484], [-1.519, 4.734, 4.484], [-3.038, 10.861, 4.484], [1.519, 4.734, 4.484], [-0.001, 1.857, 5.024], [-4.557, 8.001, 5.023], [1.521, 7.981, 5.022], [-1.52, 8.003, 5.012], [-4.561, 4.262, 6.256], [-1.519, 4.254, 6.24], [-3.041, 10.42, 6.269], [1.53, 4.287, 6.273], [-1.52, 7.508, 6.77], [1.522, 7.494, 6.79], [0.004, 1.402, 6.804], [-4.557, 7.554, 6.807], [-0.006, 6.511, 7.044], [-6.066, 6.549, 7.077], [-3.046, 6.533, 7.057], [3.048, 6.537, 7.128], [-3.034, 4.62, 7.393], [0.002, 4.607, 7.418], [-1.522, 10.781, 7.415], [3.039, 4.639, 7.461], [-3.023, 2.713, 8.077], [-0.011, 2.74, 8.088], [-1.523, 8.848, 8.078], [-4.545, 8.886, 8.114], [-1.54, 4.773, 8.76], [-4.582, 4.786, 8.814], [-2.992, 10.916, 8.856], [1.536, 4.797, 8.896], [0.006, 8.993, 9.383], [-1.47, 2.848, 9.489], [-3.039, 9.004, 9.45], [1.515, 2.963, 9.628], [0.028, 7.096, 9.701], [-3.078, 7.097, 9.761], [-6.079, 7.193, 9.814], [3.077, 7.064, 9.98], [-1.522, 6.114, 10.038], [-4.618, 6.123, 10.181], [1.496, 6.093, 10.325], [-2.961, 12.208, 10.275], [-3.08, 3.251, 10.593], [-0.044, 3.244, 10.676], [-1.467, 9.159, 10.724], [-4.443, 9.347, 10.73], [-6.03, 4.898, 12.049], [-3.258, 4.433, 12.072], [-1.324, 8.038, 12.292], [1.188, 7.987, 12.352], [-1.028, 5.549, 12.344], [-0.465, 2.484, 12.649], [1.825, 5.318, 12.732], [-3.905, 9.802, 12.463], [-3.639, 6.842, 12.615], [-6.249, 7.046, 13.157], [2.583, 7.201, 14.192], [0.209, 4.217, 14.242], [-2.401, 3.828, 14.339], [-0.069, 6.92, 14.511], [-2.447, 8.764, 14.384], [-3.217, 11.509, 14.344], [-5.235, 8.89, 14.432], [-4.829, 5.634, 14.736], [-2.425, 6.275, 15.095], [-0.119, 9.313, 15.155], [1.925, 5.278, 15.695], [-0.216, 2.114, 15.496], [1.657, 7.976, 16.482], [-0.731, 4.89, 16.502], [-3.947, 9.9, 16.497], [-6.175, 6.811, 16.57], [-1.642, 10.473, 16.762], [-3.821, 7.45, 16.787], [-1.028, 7.643, 17.092], [-3.383, 4.517, 17.072], [3.765, 6.205, 17.664], [1.502, 3.086, 17.655], [1.005, 6.009, 17.916], [-1.098, 2.802, 17.82], [-0.383, 9.475, 18.714], [-2.487, 6.268, 18.618], [-2.983, 9.191, 18.879], [-5.246, 6.073, 18.868], [1.901, 7.761, 19.461], [-0.453, 4.634, 19.443], [2.34, 4.828, 19.746], [0.162, 1.804, 19.773], [-2.901, 11.594, 19.961], [-5.129, 8.506, 20.038], [-0.752, 7.388, 20.032], [-3.139, 4.302, 20.053], [-1.267, 10.164, 21.038], [-3.408, 6.998, 20.84]]}}], "notes_on_the_results": {"notes": ["the search could add or remove atoms at the chemical potentials given, as if from a reservoir, and the interface energy includes what that gained; had the two crystals been their only source, with pure elements left over, the same cells would give 1.92 J/m², or less if those elements reacted in turn", "the valence edge is the highest level on the k-mesh, without spin–orbit coupling, so the gap and the hole barrier may be a little over this method's converged values"]}, "run_times": ["structure search with the learned potential PET-MAD, 2 runs (228 to 238 atoms): 1,143 to 1,428 s each on 16 vCPUs (AMD EPYC).", "r²SCAN relaxation, 2 runs (228 to 238 atoms): 825 to 904 s each on 16 vCPUs (Intel Xeon).", "r²SCAN single point (238 atoms): 574 s on 60 vCPUs (AMD EPYC).", "r²SCAN single point (228 atoms): 257 s on 60 vCPUs (AMD EPYC)."]}